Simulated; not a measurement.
{"formula": "YHfRh2", "space_group": "P4/mmm", "property": "optical response and colour of a metal", "method": {"name": "r²SCAN", "program": "dft", "known_error": "In our tests on 21 metals, its reflectance near 633 nm missed the measured one by 4 percentage points in the median, but by 19 to 28 in copper, TiN and AuAl₂, and in an earlier test by 38 in VN."}, "notes": ["The spectrum is that of independent particles, without local fields or spin–orbit coupling. The free electrons' damping isn't calculated, but taken as 0.1 eV. The transitions between bands are smeared by 0.1 eV, and their lifetimes, which would smooth peaks and dips, are left out.", "A reflectance is a flat surface's at normal incidence, and the colour is that of its mirror reflection in daylight. They and ε are means over polarisations. The film is free-standing and has that mean ε, and the sunlight is AM1.5G. The sphere is far smaller than the wavelength, and a value for a range is a mean over photon energy.", "The lowest plasmon is taken as the first energy at which ε₁ rises through zero with an ε₂ under 2, or under 5 if that zero is sharp. The strongest peak of energy loss can lie far higher. Over 8 eV ε₁ often grazes zero, so the plasmon can be many eV wide, and another zero could have counted. Its energy hasn't been tested against measurement."], "values": {"unscreened_plasma_energy_of_free_electrons_eV": 5.2, "least_unscreened_plasma_energy_over_polarisations_eV": 4.91, "polarisation_of_plasmon_and_onset": "along c", "lowest_plasmon_eV": 11.68, "interband_onset_eV": null, "reflectance_percent": {"450 nm": 37, "550 nm": 40, "633 nm": 45, "650 nm": 46}, "permittivity_at_633_nm": {"ε1": -0.4, "ε2": 11}, "interband_ε2": {"0.5 eV": 48, "0.75 eV": 29, "1 eV": 23, "1.25 eV": 17, "1.5 eV": 13, "2 eV": 11, "3 eV": 9.8, "5 eV": 12}, "plasmonic_quality_−ε1/ε2_at_633_nm": 0.04, "colour_CIELAB": {"L*": 70, "a*": 2, "b*": 4, "C*": 4}, "sunlight_absorbed_by_an_opaque_piece_percent": 44, "daylight_through_a_10_nm_film_percent": 39, "width_of_hyperbolic_range_eV": 0.0, "absorption_of_a_small_sphere_in_water_um2_per_um3": {"400 to 700 nm": 19, "700 to 1350 nm": 8.0}, "mean_interband_ε2_from_800_to_2500_nm": 24}, "structure": {"cell": {"a": 3.266, "c": 6.991}, "sites": [["Y", "1a", 0, 0, 0], ["Hf", "1b", 0, 0, 0.5], ["Rh", "2h", 0.5, 0.5, 0.2795]], "relaxed_in": "r²SCAN", "starting_structure": "a calculated one from the Alexandria database"}, "ground_state": {"method": "r²SCAN", "program": "dft", "energy_above_hull_meV_per_atom": 4, "magnetic_order": "none"}, "notes_on_the_results": {"notes": ["The free electrons' plasma energy is 5.20 eV (4.9 across c and 5.7 along c). The plasmon is given for light polarised along c, where the crystal conducts best. That polarisation's ε₁ first rises through zero at 1.92 eV, but with an ε₂ of 11 that is too damped to count as a plasmon. The lowest zero that is sharp, or has little loss, is the plasmon at 11.68 eV.", "Up to 8 eV, the mean ε₂ of the transitions between bands has a local peak of 15 at 4.0 eV. For light polarised along c, the ε₂ of the transitions between bands is already over 1 at 0.3 eV, the lowest energy that is looked at, so no onset is given. A clear window, in which it stays under 1 just above the plasmon, is looked for only where the plasmon lies under 5 eV.", "At 633 nm, by axis, ε is −0.74 + 11i across c and 0.29 + 11i along c.", "Between 0.5 and 5 eV, a small sphere of it in water absorbs with its most prominent peak at 3.16 eV, where its cross-section for each volume is 21 μm² per μm³ and ε is 2.2 + 9.7i for the polarisation that absorbs most. By 5 eV that cross-section has risen further, to 46. The sphere's plasmon needs ε₁ near −3.5 and a small ε₂.", "From 4.47 eV to 5.12 eV, ε₁ is negative for one polarisation and positive for another, and that is the widest of several such stretches. But to count as hyperbolic it has to be larger in size than ε₂ in both, and no such range is 0.05 eV wide. Within that stretch it comes nearest at 4.73 eV, where ε is −2.1 + 13i across c and 2.4 + 15i along c."]}, "run_times": {"this_property": ["r²SCAN single point with independent-particle optics (4 atoms, 784 k-points, 43 empty bands, k·p interpolation between the k-points): 11 min on 4 vCPUs (AMD EPYC)."]}}